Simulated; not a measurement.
{"material": "amorphous SiO₂/largely crystalline HfO₂ with an oxide layer of 50% Ba and 50% Th", "family": "dipole layers between amorphous silica and largely crystalline hafnia", "design": {"dopant": "Ba", "codopant": "Th", "share": 50}, "added_cations_1e14_per_cm2": {"Ba": 3.63, "Th": 3.63}, "method": "Learned potentials made this structure. NEP89 quenched the two films, and PET-MAD relaxed them, and then, with every mass set to 25 u, melted the middle of the stack at 5000 K, held it at 3200 K for 4.5 ps, cooled it to 1400 K in 9 ps and then to 100 K, and relaxed it. r²SCAN at 500 eV (PAW, Γ point, dipole correction) then relaxed it for up to 12 steps, towards 0.12 eV/Å. Atoms tagged 0 stayed where the potentials put them, and those tagged 2 moved as one body. The undoped stacks' and crystalline oxides' values were calculated beforehand in the DFT code, with the same PAW files. A threshold shift is the vacuum step of a blank, which is the same stack with a layer of HfO₂, less this stack's.", "check_against_measurements": "This method missed its check: for six elements, differences between mean shifts were 0.32 V off, where 0.25 was allowed and predicting no change gives 0.44. That supports a large change's direction, and not its size. The other quantities are unchecked. No measured shift was compared for Ba. No measured shift was compared for Th.", "limits": "There is no silicon channel, gate metal or fixed charge, and the layer was put at the interface by hand. The potentials have no explicit long-range electrostatics. PET-MAD's energies favour large dipoles more than r²SCAN's do, so it probably exaggerates differences between layers. The slab's free faces can set its gap. The melt's height is fixed by an assumed volume for each oxide, which the added thickness mostly repeats.", "note": "This is one small glass. Its step scatters from glass to glass by 0.6 to 1.2 V, depending on the layer, so only the mean of many is a prediction. A state's shares are as the DFT code divides it among the atoms, and another division would give other shares.", "zero_of_the_shifts": "The blank only adds HfO₂ to HfO₂, which should shift nothing, yet its vacuum step lies 0.26 ± 0.05 V from that of the stack with no layer, for an unknown cause. So the zero of these shifts is unsure by about that much, and those from the blank were mostly more negative than the measured ones.", "threshold_shift_of_all_cells_V": {"mean": -1.018, "standard_error": 0.074, "cells": 128, "mean_from_the_stack_with_no_layer": -0.753}, "r2SCAN": {"vacuum_step_hafnia_less_silica_eV": -0.54, "slab_gap_eV": 4.171, "highest_filled_state_shares": {"O": 0.96, "Si": 0.0, "Hf": 0.04, "Th": 0.0, "Ba": 0.0}, "lowest_empty_state_shares": {"O": 0.52, "Si": 0.03, "Hf": 0.15, "Th": 0.2, "Ba": 0.1}, "threshold_shift_V": -1.104, "largest_force_left_eV_per_angstrom": 0.113, "dopants": {"Ba": {"effective_coordination_number": 4.4, "oxygen_bond_angstrom": 2.646, "share_of_its_oxygens_on_Si": 0.65, "share_of_its_oxygens_on_Hf": 0.41}, "Th": {"effective_coordination_number": 5.89, "oxygen_bond_angstrom": 2.345, "share_of_its_oxygens_on_Si": 0.38, "share_of_its_oxygens_on_Hf": 0.67}}, "Si_O_Si_bridges": 42, "oxygens_on_one_Si": 12, "O_O_bonds": 0}, "structure_from_the_learned_potentials": {"cell_angstrom": [10.5, 10.5, 30.0], "elements": "O Si Si O O Si Si O O Si O O Si O O O O O Si O O O O O O O O O Si O O Si O O O Si Si O O O Si O O O Si O O Si O O Si Si Si O Si O O O O Si O O Si Si Si O Si Si O O O O O O Hf O Hf Hf O O O O Hf Hf O Hf O O O O O O Hf Hf O O Hf Hf O O Hf O O Hf Hf O O O O Hf Hf O O Hf O O Hf O O O O O Hf O O Hf O Hf O Hf O O O O Hf O O O Hf O O O O Hf Th O Ba O O Th Ba O O O Ba Th O Ba Th O O O O O", "tags": "01110100000101101000111101010101000000001111011110100011100101011101100111221122212122111222121122112212222111121121112212121211122222121122112111111111111111111111", "positions_angstrom": [[0.079, 10.281, 7.85], [0.554, 6.074, 15.387], [7.608, 5.562, 10.825], [0.768, 3.69, 10.02], [1.404, 2.57, 7.646], [7.205, 3.053, 9.31], [5.028, 10.358, 7.214], [2.867, 2.865, 5.536], [10.083, 4.404, 7.87], [9.795, 4.608, 6.258], [2.537, 8.238, 8.618], [6.868, 4.563, 9.778], [1.362, 2.436, 6.025], [8.919, 8.852, 11.687], [4.682, 0.266, 11.218], [9.0, 10.304, 5.691], [8.033, 6.886, 9.973], [5.268, 10.115, 8.793], [1.043, 3.939, 8.446], [8.203, 4.44, 5.907], [8.562, 9.17, 9.137], [6.756, 5.976, 12.074], [9.068, 4.901, 11.241], [0.636, 8.852, 10.281], [4.459, 1.349, 6.911], [1.964, 1.49, 13.664], [0.972, 0.906, 5.634], [4.087, 8.169, 10.619], [0.024, 10.211, 6.212], [2.527, 4.184, 13.766], [4.045, 9.175, 6.681], [5.844, 1.44, 11.708], [6.815, 3.069, 7.69], [0.403, 8.743, 5.691], [2.076, 5.134, 8.051], [9.358, 0.05, 8.902], [3.682, 5.298, 8.273], [0.218, 3.483, 5.498], [10.279, 6.094, 5.808], [7.656, 1.917, 5.571], [3.363, 6.708, 10.851], [1.964, 6.592, 14.636], [10.037, 5.355, 14.366], [4.947, 2.554, 12.447], [0.621, 7.326, 6.431], [3.967, 5.506, 9.875], [6.91, 0.809, 12.701], [5.055, 9.467, 10.305], [6.496, 8.938, 10.796], [2.228, 7.192, 6.221], [10.268, 9.703, 11.299], [4.264, 2.882, 6.382], [7.805, 0.562, 6.436], [8.265, 0.832, 7.981], [9.792, 3.506, 10.86], [6.342, 2.002, 10.207], [8.776, 2.803, 9.778], [6.435, 10.212, 6.432], [4.238, 3.925, 7.639], [3.164, 5.676, 13.897], [4.31, 6.599, 7.52], [1.77, 6.665, 10.404], [3.308, 7.849, 7.23], [1.416, 0.01, 13.964], [1.181, 7.721, 9.298], [9.89, 0.513, 10.375], [7.058, 3.302, 6.119], [7.944, 8.411, 10.402], [3.446, 6.276, 12.397], [5.545, 3.432, 5.502], [0.199, 7.421, 8.016], [10.308, 2.828, 12.224], [7.079, 9.292, 18.601], [4.643, 3.742, 20.919], [4.256, 3.765, 22.976], [0.374, 3.767, 24.451], [5.822, 8.969, 20.284], [0.198, 0.99, 17.048], [5.671, 5.52, 22.494], [3.141, 5.514, 22.688], [2.816, 0.263, 24.499], [6.999, 3.934, 19.85], [6.919, 2.014, 24.077], [5.032, 5.492, 16.849], [8.393, 5.515, 22.689], [6.92, 9.013, 24.077], [10.126, 3.758, 20.82], [6.897, 7.224, 20.11], [3.812, 3.939, 16.895], [8.065, 7.263, 24.501], [5.624, 3.768, 24.449], [5.668, 2.017, 22.491], [3.148, 7.062, 19.303], [1.67, 9.012, 24.078], [9.47, 5.489, 18.643], [1.659, 0.138, 20.425], [1.67, 5.513, 24.079], [4.257, 7.265, 22.978], [0.087, 7.377, 16.195], [4.517, 5.732, 14.797], [1.67, 2.014, 24.077], [0.374, 0.267, 24.45], [0.302, 0.019, 15.189], [9.507, 3.764, 22.977], [9.506, 7.266, 22.977], [0.374, 7.269, 24.453], [0.419, 2.018, 22.493], [4.537, 1.782, 18.694], [1.761, 7.21, 20.842], [0.659, 8.833, 20.414], [0.22, 5.649, 20.266], [3.142, 9.014, 22.689], [9.665, 0.208, 20.764], [2.11, 3.806, 17.726], [8.066, 0.263, 24.499], [6.926, 5.924, 17.505], [8.259, 0.335, 19.181], [4.473, 7.256, 20.881], [2.815, 7.261, 24.501], [3.142, 2.016, 22.688], [4.411, 0.362, 20.862], [8.392, 9.015, 22.689], [5.867, 5.501, 20.416], [2.816, 3.764, 24.502], [2.57, 9.502, 14.389], [9.506, 0.265, 22.976], [4.611, 5.614, 18.874], [5.731, 2.101, 20.247], [6.89, 0.284, 20.651], [4.255, 0.265, 22.976], [5.624, 0.269, 24.45], [0.421, 5.519, 22.494], [8.392, 2.016, 22.687], [5.623, 7.268, 24.452], [3.232, 0.417, 19.156], [0.42, 9.018, 22.493], [4.12, 9.018, 19.011], [2.062, 0.062, 17.45], [6.921, 5.513, 24.078], [5.671, 9.018, 22.494], [9.692, 7.409, 20.698], [1.459, 8.212, 18.624], [8.066, 3.763, 24.501], [0.434, 1.89, 20.404], [0.448, 3.172, 14.469], [9.632, 9.875, 17.884], [8.241, 9.936, 14.251], [9.419, 2.302, 16.014], [7.774, 7.97, 15.777], [8.031, 3.742, 17.803], [7.39, 5.779, 14.34], [6.385, 3.911, 16.19], [0.958, 4.827, 16.348], [1.914, 2.356, 19.147], [4.549, 2.356, 15.005], [8.415, 7.588, 17.79], [1.562, 2.372, 16.363], [2.742, 2.514, 11.419], [2.121, 8.552, 16.415], [1.841, 5.314, 19.093], [0.491, 10.064, 12.666], [7.133, 1.806, 18.515], [9.774, 1.912, 18.699], [3.537, 7.023, 17.127]]}, "structure_after_r2SCAN": {"cell_angstrom": [10.5, 10.5, 30.0], "elements": "O Si Si O O Si Si O O Si O O Si O O O O O Si O O O O O O O O O Si O O Si O O O Si Si O O O Si O O O Si O O Si O O Si Si Si O Si O O O O Si O O Si Si Si O Si Si O O O O O O Hf O Hf Hf O O O O Hf Hf O Hf O O O O O O Hf Hf O O Hf Hf O O Hf O O Hf Hf O O O O Hf Hf O O Hf O O Hf O O O O O Hf O O Hf O Hf O Hf O O O O Hf O O O Hf O O O O Hf Th O Ba O O Th Ba O O O Ba Th O Ba Th O O O O O", "tags": "01110100000101101000111101010101000000001111011110100011100101011101100111221122212122111222121122112212222111121121112212121211122222121122112111111111111111111111", "positions_angstrom": [[0.079, 10.281, 7.85], [0.44, 6.096, 15.268], [7.642, 5.584, 10.778], [0.754, 3.681, 10.01], [1.404, 2.57, 7.646], [7.186, 3.088, 9.302], [5.028, 10.358, 7.214], [2.867, 2.865, 5.536], [10.083, 4.404, 7.87], [9.795, 4.608, 6.258], [2.537, 8.238, 8.618], [6.9, 4.625, 9.699], [1.362, 2.436, 6.025], [8.95, 8.877, 11.69], [4.754, 0.255, 11.233], [9.0, 10.304, 5.691], [8.186, 6.889, 9.968], [5.268, 10.115, 8.793], [1.043, 3.939, 8.446], [8.203, 4.44, 5.907], [8.557, 9.182, 9.133], [6.727, 6.044, 11.96], [9.049, 4.852, 11.244], [0.635, 8.864, 10.246], [4.459, 1.349, 6.911], [1.987, 1.536, 13.598], [0.972, 0.906, 5.634], [4.077, 8.191, 10.597], [0.024, 10.211, 6.212], [2.49, 4.206, 13.679], [4.045, 9.175, 6.681], [5.912, 1.436, 11.702], [6.815, 3.069, 7.69], [0.403, 8.743, 5.691], [2.076, 5.134, 8.051], [9.358, 0.05, 8.902], [3.682, 5.298, 8.273], [0.218, 3.483, 5.498], [10.279, 6.094, 5.808], [7.656, 1.917, 5.571], [3.363, 6.733, 10.822], [1.865, 6.594, 14.529], [9.924, 5.36, 14.256], [5.035, 2.477, 12.568], [0.621, 7.326, 6.431], [3.966, 5.509, 9.868], [7.116, 0.811, 12.512], [5.088, 9.46, 10.309], [6.508, 8.856, 10.753], [2.228, 7.192, 6.221], [10.292, 9.723, 11.278], [4.264, 2.882, 6.382], [7.805, 0.562, 6.436], [8.265, 0.832, 7.981], [9.772, 3.47, 10.829], [6.262, 2.093, 10.189], [8.75, 2.788, 9.746], [6.435, 10.212, 6.432], [4.238, 3.925, 7.639], [3.104, 5.701, 13.835], [4.31, 6.599, 7.52], [1.765, 6.662, 10.382], [3.308, 7.849, 7.23], [1.535, 0.021, 13.869], [1.178, 7.722, 9.292], [9.906, 0.526, 10.355], [7.058, 3.302, 6.119], [7.989, 8.402, 10.41], [3.426, 6.302, 12.356], [5.545, 3.432, 5.502], [0.199, 7.421, 8.016], [10.272, 2.747, 12.165], [6.999, 9.39, 18.436], [4.585, 3.804, 20.724], [4.196, 3.839, 22.787], [0.314, 3.842, 24.262], [5.749, 9.05, 20.101], [0.174, 0.987, 16.906], [5.611, 5.594, 22.304], [3.082, 5.589, 22.499], [2.756, 0.338, 24.31], [6.934, 4.011, 19.648], [6.859, 2.088, 23.888], [4.96, 5.53, 16.725], [8.333, 5.589, 22.5], [6.86, 9.088, 23.888], [10.064, 3.827, 20.619], [6.83, 7.296, 19.889], [3.695, 4.01, 16.738], [8.005, 7.338, 24.311], [5.565, 3.842, 24.26], [5.608, 2.092, 22.302], [3.083, 7.119, 19.141], [1.611, 9.087, 23.889], [9.399, 5.562, 18.467], [1.587, 0.196, 20.24], [1.61, 5.588, 23.89], [4.197, 7.339, 22.789], [-0.022, 7.416, 16.042], [4.46, 5.809, 14.708], [1.61, 2.088, 23.888], [0.314, 0.342, 24.261], [0.426, -0.087, 15.097], [9.447, 3.839, 22.788], [9.446, 7.341, 22.788], [0.314, 7.344, 24.264], [0.36, 2.093, 22.304], [4.501, 1.821, 18.474], [1.7, 7.308, 20.673], [0.584, 8.907, 20.223], [0.139, 5.724, 20.084], [3.083, 9.088, 22.5], [9.603, 0.295, 20.589], [2.024, 3.867, 17.607], [8.006, 0.338, 24.31], [6.889, 5.98, 17.286], [8.193, 0.407, 19.023], [4.422, 7.326, 20.697], [2.755, 7.336, 24.312], [3.082, 2.091, 22.498], [4.359, 0.438, 20.675], [8.332, 9.09, 22.5], [5.812, 5.574, 20.243], [2.756, 3.838, 24.313], [2.736, 9.562, 14.287], [9.446, 0.34, 22.786], [4.534, 5.654, 18.724], [5.672, 2.18, 20.048], [6.84, 0.374, 20.488], [4.195, 0.34, 22.787], [5.564, 0.343, 24.26], [0.361, 5.594, 22.305], [8.332, 2.09, 22.498], [5.564, 7.342, 24.263], [3.178, 0.482, 18.996], [0.36, 9.092, 22.304], [4.057, 9.082, 18.836], [2.053, 0.108, 17.285], [6.861, 5.588, 23.889], [5.611, 9.092, 22.305], [9.616, 7.488, 20.498], [1.385, 8.253, 18.439], [8.006, 3.838, 24.312], [0.38, 1.957, 20.233], [0.387, 3.188, 14.346], [9.6, 9.894, 17.771], [8.334, 10.082, 14.274], [9.367, 2.142, 15.748], [7.722, 8.095, 15.65], [7.989, 3.798, 17.623], [7.279, 5.91, 14.257], [6.315, 3.897, 16.081], [0.83, 4.857, 16.244], [1.896, 2.415, 19.02], [4.46, 2.219, 15.123], [8.339, 7.661, 17.669], [1.48, 2.419, 16.251], [2.88, 2.671, 11.438], [2.045, 8.568, 16.264], [1.769, 5.383, 18.941], [0.607, 10.059, 12.59], [7.096, 1.879, 18.334], [9.746, 1.972, 18.499], [3.495, 7.072, 16.985]]}, "run_times": ["melt and quench of 2 cells with the learned potential PET-MAD, 64 runs (164 atoms): 2,105 to 6,146 s each on 4 vCPUs (AMD EPYC, Intel Xeon).", "r²SCAN relaxation, 128 runs (164 atoms): 163 to 2,644 s each on 16 vCPUs (AMD EPYC, Intel Xeon).", "HSE06 single point, 4 runs (164 atoms): 470 to 730 s each on 16 vCPUs (AMD EPYC, Intel Xeon)."]}